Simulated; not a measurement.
{"formula": "Ti5VPt2", "space_group": "P-4m2", "property": "plasma frequency and Fermi velocity", "method": {"name": "r²SCAN", "program": "The DFT code and BoltzTraP2 26.3.1", "known_error": "In our tests on 28 metals, its plasma frequencies missed the measured ones by 13% in the median and were mostly too high, most of all in the magnets Fe and FeSn, at 1.7 and 2.6 times the measured."}, "notes": ["BoltzTraP2 interpolated the bands from 301 irreducible k-points. The sums over the Fermi surface are at 300 K, without spin–orbit coupling. The plasma frequency is Drude's, unscreened. All electrons are taken to have one mean free path λ, which isn't calculated. Correlations that make electrons heavier are left out.", "These are the figures of the magnetic order that is given, and can change much with that order.", "The remaining notes are on the crystal's structure and ground state.", "r²SCAN can give a metal moments that are too large, or that the real one lacks, and can choose the wrong order."], "caution": "The crystal's structure or ground state is in some doubt; see the notes after the results.", "values": {"plasma_frequency_eV": 2.01, "rms_fermi_velocity_1e5_m_per_s": 1.77, "resistivity_times_mean_free_path_1e-16_ohm_m2": 23.5, "lowest_plasma_frequency_eV": 1.74, "highest_plasma_frequency_eV": 2.13, "resistivity_times_mean_free_path_along_best_axis_1e-16_ohm_m2": 21.4, "resistivity_times_mean_free_path_along_worst_axis_1e-16_ohm_m2": 29.1}, "structure": {"cell": {"a": 4.985, "c": 5.003}, "sites": [["Ti", "1a", 0, 0, 0], ["Ti", "4k", 0.2492, 0.5, 0.2537], ["V", "1d", 0, 0, 0.5], ["Pt", "2g", 0, 0.5, 0.753]], "relaxed_in": "r²SCAN", "starting_structure": "a calculated one from the Open Quantum Materials Database"}, "ground_state": {"method": "r²SCAN", "program": "dft", "energy_above_hull_meV_per_atom": 2, "magnetic_order": "antiferromagnetic"}, "notes_on_the_results": {"notes": ["The plasma frequency is 2.13 eV in the ab plane and 1.74 along c, with a root mean square of 2.01. On their own k-mesh, these sums have 0.76 states per eV and atom at the Fermi level.", "The resistivity times λ is 21.4 × 10⁻¹⁶ Ω m² in the ab plane and 29.1 along c, with a harmonic mean of 23.5.", "The remaining notes are on the crystal's structure and ground state.", "In its magnetic order, a distortion shifts atoms by up to 0.01 Å, which is averaged out in the structure that is given."]}, "run_times": {"this_property": ["r²SCAN single point with band energies, 5 runs (16 atoms, 7×7×7 k-mesh, spin-polarised): from 75 s (bands at 48 k-points) to 2.4 min (bands at 320 k-points) on 16 vCPUs (AMD EPYC), summing to 9.1 min.", "BoltzTraP2, band interpolation and Boltzmann transport, 3 runs (16 atoms, 20 bands): from 9 s (48 irreducible k-points) to 10 s (301 irreducible k-points) on 4 vCPUs (AMD EPYC), summing to 29 s.", "Together these used 2.5 vCPU-hours."]}}